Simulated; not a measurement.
{"formula": "LiDyGe", "space_group": "P-62m", "property": "Seebeck coefficient against doping and temperature", "of": {"carriers": "holes"}, "method": {"name": "Boltzmann equation at a constant relaxation time, on r²SCAN's bands with spin–orbit coupling", "program": "VASP 6.6.1 and BoltzTraP2 26.3.1", "known_error": "In our tests on six undoped semimetals at 300 K, it had the wrong sign in four, and missed the measured coefficients by 9 to 177 μV/K. In later tests with our DFT code on ScAs and WSi₂, whose bands overlap by over 1 eV, it had the right signs, and missed their small coefficients by up to 7 μV/K. Our only test on a doped crystal whose bands overlap by over 0.1 eV in r²SCAN was Cu₃SbSe₄, which is really a semiconductor, and there it missed measured coefficients by up to 340 μV/K."}, "notes": ["The bands are VASP's, with its own PAW files, since our DFT code can't give spin–orbit coupling with the PAW files that we made to hold 4f in the core. So their gap without the coupling can differ from the ground state's.", "BoltzTraP2 interpolated the bands from 292 k-points that symmetry leaves distinct, and misses further points near the edges by about 1 meV.", "Each mass is that of one parabolic band with as many holes and the same conductivity or Seebeck coefficient. Those are of the holes alone, and count the undoped crystal's own among them.", "The values without an axis are for grains of all orientations side by side.", "While one sign of carrier conducts, the coefficient depends on how the relaxation time changes with energy, and not on its length. The second set of values has scattering in proportion to the density of states, which in doped crystals missed measurements by more, nearly always falling short, and sometimes had the wrong sign. Among undoped semimetals it had the measured sign in CoSi, NbP, NbAs, TaAs and ScAs, but on r²SCAN's bands not in Fe₂VAl.", "Doping only moves the Fermi level in the static crystal's bands, which is crude at 10²¹ per cm³. Phonon drag and polarons are left out, and whether the crystal can be so doped or so heated isn't calculated.", "The remaining notes are on the crystal's structure and ground state.", "Dy is calculated as trivalent, with its 4f electrons held in the core, so their moment and levels are left out. Its PAW file is pslibrary's, regenerated with an added f projector that was set by agreement with VASP."], "caution": "Some of these results are doubtful; see the notes after them.", "structure": {"cell": {"a": 7.053, "c": 4.228}, "sites": [["Li", "3f", 0.2329, 0, 0], ["Dy", "3g", 0.5775, 0, 0.5], ["Ge", "1b", 0, 0, 0.5], ["Ge", "2c", "1/3", "2/3", 0]], "relaxed_in": "r²SCAN", "starting_structure": "a calculated one from the Materials Project"}, "values": {"net_doping_per_cm3": [1e+18, 1e+19, 1e+20, 1e+21], "seebeck_coefficient_microvolt_per_K": {"300 K": [-41, -36, 33, 30], "600 K": [-35, -31, 13, 69], "900 K": [-27, -25, 3, 94]}, "seebeck_coefficient_with_scattering_by_density_of_states_microvolt_per_K": {"300 K": [-69, -71, -49, -4], "600 K": [-62, -63, -62, -1], "900 K": [-54, -54, -57, -15]}, "seebeck_coefficient_by_axis_microvolt_per_K": {"a": {"300 K": [6, 11, 59, 29], "600 K": [25, 30, 68, 57], "900 K": [39, 42, 65, 78]}, "c": {"300 K": [-61, -58, 15, 31], "600 K": [-59, -56, -16, 78], "900 K": [-53, -51, -26, 104]}}, "conductivity_over_relaxation_time_1e18_per_ohm_m_s": {"300 K": [11, 11, 10, 42], "600 K": [16, 16, 16, 41], "900 K": [22, 22, 21, 39]}, "conductivity_over_relaxation_time_by_axis_1e18_per_ohm_m_s": {"a": {"300 K": [5.1, 5.1, 6.3, 29], "600 K": [7.2, 7.2, 8.1, 27], "900 K": [9.3, 9.3, 10, 23]}, "c": {"300 K": [23, 22, 18, 66], "600 K": [35, 34, 31, 70], "900 K": [48, 47, 44, 71]}}, "undoped_seebeck_coefficient_microvolt_per_K": {"300 K": -41, "600 K": -35, "900 K": -27}, "undoped_seebeck_coefficient_with_scattering_by_density_of_states_microvolt_per_K": {"300 K": -69, "600 K": -62, "900 K": -54}, "undoped_seebeck_coefficient_by_axis_microvolt_per_K": {"a": {"300 K": 5, "600 K": 25, "900 K": 39}, "c": {"300 K": -62, "600 K": -60, "900 K": -53}}, "undoped_conductivity_over_relaxation_time_1e18_per_ohm_m_s": {"300 K": 11, "600 K": 16, "900 K": 22}, "undoped_conductivity_over_relaxation_time_by_axis_1e18_per_ohm_m_s": {"a": {"300 K": 5.1, "600 K": 7.2, "900 K": 9.3}, "c": {"300 K": 23, "600 K": 35, "900 K": 48}}, "undoped_carriers_of_each_sign_per_cm3": {"300 K": 3.8e+19, "600 K": 7.6e+19, "900 K": 1.3e+20}, "fermi_level_below_the_valence_band_top_eV": {"300 K": [0.06, 0.07, 0.11, 0.31], "600 K": [0.05, 0.05, 0.09, 0.29], "900 K": [0.03, 0.04, 0.07, 0.27]}, "conductivity_mass_in_electron_masses": {"300 K": [0.47, 0.48, 0.47, 0.68], "600 K": [0.5, 0.5, 0.51, 0.69], "900 K": [0.58, 0.58, 0.59, 0.75]}, "seebeck_mass_in_electron_masses": {"300 K": [1.1, 1.1, 1.3, 1.0], "600 K": [1.2, 1.2, 1.2, 1.2], "900 K": [1.2, 1.2, 1.2, 1.4]}, "highest_power_factor_over_relaxation_time_1e10_W_per_m_K2_s": {"300 K": 8.7, "600 K": 19, "900 K": 35}, "doping_at_that_power_factor_per_cm3": {"300 K": 3e+20, "600 K": 1e+21, "900 K": 1e+21}, "seebeck_coefficient_at_that_power_factor_microvolt_per_K": {"300 K": 68, "600 K": 69, "900 K": 94}, "overlap_of_these_bands_eV": 0.15}, "ground_state": {"method": "r²SCAN", "program": "our DFT code", "energy_above_hull_meV_per_atom": 0, "magnetic_order_without_4f_moments": "none"}, "notes_on_the_results": {"notes": ["The undoped crystal's own electrons and holes change the coefficient by 10 μV/K or more up to 10²⁰ per cm³ at 300 K, up to 10²⁰ at 600 K and up to 10²¹ at 900 K, and the second set's often at heavier doping and lower temperature too. Those values, of which some even have their sign reversed, hang on the overlap, and on giving electrons and holes the same relaxation time. r²SCAN can close a real gap. In our DFT code and without spin–orbit coupling, HSE06 gives these bands no gap.", "The bands have an overlap of 0.15 eV, against an overlap of 0.13 eV without spin–orbit coupling. A narrow gap or an overlap can change much with the method, and these results with it. The 4f electrons of Dy are held in the core. That leaves out their moments, which would scatter the carriers, and their levels, which may lie in the gap and trap them.", "Within 0.3 eV of their top, the valence bands have maxima at Γ (one valley) and at Γ (one valley, 0.05 eV lower).", "If the real crystal has a gap, even HSE06 may leave it too narrow or closed, since the structure was relaxed without one, which can move the bonds that set it.", "The undoped values hang on the overlap, and the coefficient above all on the assumption that electrons and holes have the same relaxation time.", "The highest power factor is sought among the dopings of 10¹⁷ to 10²¹ per cm³ that give the coefficient the carriers' own sign, and leave the Fermi level within 0.5 eV of the overlap. At 600 and 900 K it is still rising at one of those limits. At 300, 600 and 900 K its coefficient is under 100 μV/K in size, so the carriers' own conduction of heat would leave a poor thermoelectric.", "The remaining notes are on the crystal's structure and ground state.", "Learned potentials relaxed some other structures of this formula and put them higher, and DFT didn't calculate them, so one may still be lower.", "The ground state's bands, in r²SCAN, touch or overlap only slightly, and that functional can close a real gap."]}, "run_times": {"this_property": ["VASP, r²SCAN single point, 2 runs (9 atoms): 94 s (45 k-points, light settings) and 3.1 min (360 k-points) on 4 vCPUs (AMD EPYC).", "VASP, r²SCAN single point with band energies (9 atoms, 324 k-points, bands at 315 k-points): 11 min on 16 vCPUs (AMD EPYC).", "VASP, r²SCAN+SOC single point with band energies, 4 runs (9 atoms, 360 k-points): from 25 min (bands at 57 k-points) to 33 min (bands at 30 k-points) on 16 vCPUs (AMD EPYC), summing to 2.0 h.", "BoltzTraP2, band interpolation and Boltzmann transport (9 atoms, 18 bands, 292 irreducible k-points): 19 s on 4 vCPUs (AMD EPYC).", "BoltzTraP2, band interpolation and search for valleys (9 atoms, 18 bands, 292 irreducible k-points): 14 s on 4 vCPUs (AMD EPYC).", "Together these used 35 vCPU-hours."]}}